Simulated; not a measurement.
{"formula": "RbPbVS4", "space_group": "P2_1/m", "property": "refractive index and optical absorption", "method": {"name": "r²SCAN+rVV10 by independent particles, moved to HSE06's gap, without excitons, local fields, phonons or spin–orbit coupling", "program": "dft", "known_error": "In our tests on 54 crystals with direct gaps over 1.2 eV, it missed the refractive index measured below the gap by 3% on average, while Abbe numbers were about a quarter too high, and absorption near the edge was often only half the measured."}, "notes": ["If p, d or f levels of Pb form a band edge, spin–orbit coupling mixes them, which can brighten a weak or forbidden transition, though not one that parity forbids, and can shrink the spread between polarisations.", "The onsets share the error of HSE06's gap. We have no test on such crystals, and in our tests on other compounds of early transition metals HSE06 was usually wider than the measured gap, mostly an edge of absorption, by 0.4 to 1.0 eV.", "Coordinates of k are in the reciprocal axes of the conventional cell."], "caution": "Some of these results are doubtful; see the notes after them.", "values": {"refractive_index_at_long_wavelengths": 2.51, "electronic_permittivity": 6.32, "refractive_index_at_589_nm": 2.81, "refractive_index_at_589_nm_by_polarisation": {"nearly perpendicular to the ab plane": 2.6, "along b": 2.81, "at 4° from a": 3.01}, "birefringence_at_long_wavelengths": 0.248, "birefringence_at_589_nm": 0.407, "abbe_number": null, "onset_of_direct_absorption_at_1_per_μm_eV": 2.59, "onset_above_band_gap_eV": 0.15, "onset_of_direct_absorption_at_10_per_μm_eV": 2.67, "direct_absorption_at_589_nm_per_μm": 0, "efficiency_of_an_ideal_solar_cell_0.5_μm_thick_by_direct_absorption_percent": 10.6}, "structure": {"cell": {"a": 6.739, "b": 6.76, "c": 8.775, "beta": 107.63}, "sites": [["Rb", "2e", 0.2185, 0.25, 0.4297], ["Pb", "2e", 0.2506, 0.25, 0.9443], ["V", "2e", 0.6984, 0.25, 0.8128], ["S", "2e", 0.8915, 0.25, 0.6576], ["S", "2e", 0.8904, 0.25, 0.0574], ["S", "4f", 0.5046, 0.4988, 0.2261]], "relaxed_in": "r²SCAN+rVV10", "starting_structure": "a calculated one from the Alexandria database"}, "ground_state": {"method": "r²SCAN+rVV10", "program": "dft", "energy_above_hull_meV_per_atom": 0, "magnetic_order": "none"}, "notes_on_the_results": {"notes": ["Every transition is moved up by 0.71 eV, which makes the least direct gap 2.50 eV, as in HSE06. The band gap in HSE06 is 2.45 eV, and without phonons nothing is absorbed between the two.", "The transition across r²SCAN+rVV10's least direct gap, at the zone-boundary point k = (0.5, 0, −0.5), is forbidden or nearly so: its Kane energy 2|p|²/m is under 0.01 eV. The first transition at that point whose mean Kane energy is 1 eV or more lies 1.03 eV higher.", "Some polarisation reaches 1 per μm at 2.55 eV, and at 2.68 eV all of them do, a spread of 0.13 eV. The first polarisation lies at 25° from a and the last at 42° from c, 89° apart.", "Up to 10 eV, the mean ε₂, smoothed by 0.1 eV, has peaks of 6.0 at 3.2 eV, 7.4 at 4.2 eV and 9.8 at 6.2 eV.", "The mean index rises by 0.4680 from 656 to 486 nm, for an Abbe number of 3.9, which doesn't count, since the crystal absorbs at or near those wavelengths.", "Sunlight (AM1.5G) offers 6.9 mA/cm² above the band gap of 2.45 eV, of which a film 500 nm thick on a mirror, with no reflection at its front, absorbs 5.4 by direct transitions. With only the radiative loss of a perfect absorber with that gap, a film's efficiency would be 10.6%.", "Spin–orbit coupling, which is left out, narrows the least direct gap by 0.08 eV, and may move the onsets by as much.", "The remaining notes are on the crystal's structure and ground state.", "Spin–orbit coupling narrows the gap in r²SCAN+rVV10 little, if at all. In our tests on such compounds of Pb, Bi or Po, that gap was typically 20 to 30% narrower than HSE06's, which may itself be too wide."]}, "run_times": {"this_property": ["HSE06 single point with band energies (14 atoms, 24 k-points, bands at 6 k-points): 17 s on 16 vCPUs (Intel Xeon).", "r²SCAN+rVV10 single point with independent-particle optics (14 atoms, 48 k-points, 24-point k-mesh for the optics, 139 bands, k·p interpolation between the k-points): 75 s on 4 vCPUs (AMD EPYC).", "r²SCAN+rVV10 single point with independent-particle optics (14 atoms, 48 k-points, 1 k-point for the optics, 36 empty bands): 36 s on 4 vCPUs (AMD EPYC).", "Together these used 12 vCPU-minutes."]}}